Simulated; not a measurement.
{"formula": "Mg8Ag6In", "space_group": "R-3", "property": "orbital make-up of the electronic states", "method": {"name": "r²SCAN, with Löwdin's projections of the states", "program": "our DFT code", "known_error": "In our tests on 61 crystals, our DFT code and VASP agreed within 0.05 eV on a centre and 1 point on a share nine times in ten, but another choice of orbitals often changes a share by 10 to 60% of itself, and typically moves a centre by 0.1 eV, or by 0.3 for an early metal's d and 0.7 for a metal's p."}, "notes": ["Our DFT code projects the states on free atoms' orbitals, made orthogonal by Löwdin's method, and our own script averages over energy, so counts and shares are approximate.", "A shell's centre is the mean energy of the middle 80% of its filled states, over all its element's atoms, and its marks are the means around their 10% and 90% points. Its count includes its share of the bonds, so a formally empty shell has one too.", "Energies are from the Fermi level, and states are counted down to −12 eV, or −17 for In 5s and In 5p. A shell may have gaps between its marks, so its centre is a mean and needn't be a level. Weight in a distant band can pull a mark far out, and the centre too.", "Densities of states are of both spins, and are converged to about 5%, except beside narrow peaks and in dips. Those at the Fermi level are averaged over about 0.1 eV, so beside a steep edge they take in its tail.", "These states are calculated without spin–orbit coupling, which would split In 5p."], "caution": "Some of these results are doubtful; see the notes after them.", "values": {"filled_shells": {"Ag 4d": {"electrons_per_atom": 9.9, "centre_eV": -5.38, "lower_mark_eV": -6.0, "upper_mark_eV": -4.7}, "In 5s": {"electrons_per_atom": 1.6, "centre_eV": -5.64, "lower_mark_eV": -7.8, "upper_mark_eV": -1.5}, "In 5p": {"electrons_per_atom": 3.1, "centre_eV": -2.69, "lower_mark_eV": -6.1, "upper_mark_eV": -0.4}}, "states_at_the_fermi_level_per_eV_per_atom": 0.41, "mean_states_per_eV_per_atom_in_ranges_from_the_fermi_level": {"−1.5 to 0 eV": 0.36, "−0.3 to 0 eV": 0.39, "0 to 0.3 eV": 0.36, "0 to 1.5 eV": 0.26}, "shares_at_the_fermi_level_percent": {"In 5p": 12, "Ag 4d": 3, "In 5s": 1, "the rest": 85}, "states_at_the_fermi_level_per_eV_per_atom_of_its_element": {"Ag 4d": 0.028, "In 5s": 0.065, "In 5p": 0.71}}, "structure": {"cell": {"a": 8.009, "c": 16.958}, "sites": [["Mg", "6c", 0, 0, 0.3326], ["Mg", "18f", 0.0003, 0.335, 0.7837], ["Ag", "18f", 0.0007, 0.3386, 0.9499], ["In", "3a", 0, 0, 0]], "relaxed_in": "r²SCAN", "starting_structure": "a calculated one from the Alexandria database"}, "ground_state": {"method": "r²SCAN", "program": "our DFT code", "energy_above_hull_meV_per_atom": 80, "magnetic_order": "none"}, "notes_on_the_results": {"notes": ["Within 1.5 eV of the Fermi level the density of states, per eV and atom and averaged over about 0.1 eV, is highest (0.41) at the Fermi level. Within 1.5 eV of the Fermi level it is lowest (0.19) at +1.15 eV.", "The rest of the states lies in shells that aren't named, such as most elements' outer s, or in no orbital, as between the atoms. At the Fermi level it is so large that the named shells are a poor description. Most metals' empty p shells aren't projected on, so their neighbours' counts and shares take in part of that weight."]}, "run_times": {"this_property": ["Our DFT code, r²SCAN single point with density of states (15 atoms, 6×6×6 k-mesh, 10×10×10 k-mesh for the density of states): 64 s on 16 vCPUs (Intel Xeon)."]}}